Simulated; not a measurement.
{"formula": "K2ThPuSe4", "space_group": "P2/m", "property": "band gap", "method": {"name": "HSE06, without phonons or spin–orbit coupling", "program": "dft", "known_error": "In our tests HSE06 left no gap in two magnets that are measured to have one of about 1 eV or more."}, "notes": ["The calculation keeps the crystal's symmetry, so it could miss a gap that needs orbitals or charges to order, or atoms to pair.", "The remaining notes are on the crystal's structure and ground state.", "A partly filled 5f shell has several states in r²SCAN, and a calculation can end in one that is up to 0.1 eV per atom above the lowest, with another gap and another ranking of the magnetic orders. In our tests, r²SCAN's volumes for metals with moments on plutonium ran from 6% too small to 10% too large.", "The ground state's moments on plutonium are the spins alone, without the orbital moments that spin–orbit coupling brings. The real moments on plutonium, and their order, may be quite different, and in many such metals they vanish.", "DFT can miss strong correlation in the 5f bands of plutonium, so the real states at the Fermi level may be quite different.", "r²SCAN+rVV10 can give a metal moments that are too large, or that the real one lacks, and can choose the wrong order."], "caution": "The crystal's structure or ground state is in some doubt; see the notes after the results.", "values": {"band_gap_eV": 0.0}, "structure": {"cell": {"a": 7.45, "b": 4.294, "c": 7.962, "beta": 107.99}, "sites": [["K", "1a", 0, 0, 0], ["K", "1e", 0.5, 0.5, 0], ["Th", "1f", 0, 0.5, 0.5], ["Pu", "1g", 0.5, 0, 0.5], ["Se", "2m", 0.2339, 0, 0.7156], ["Se", "2n", 0.2545, 0.5, 0.2862]], "relaxed_in": "r²SCAN+rVV10", "starting_structure": "a calculated one from the Alexandria database"}, "ground_state": {"method": "r²SCAN+rVV10", "program": "dft", "energy_above_hull_meV_per_atom": 30, "band_gap_eV": 0.0, "band_gap_with_spin_orbit_eV": 0.0, "magnetic_order": "antiferromagnetic", "kind_of_order_is_decided_in_this_method": false}, "notes_on_the_results": {"notes": ["The remaining notes are on the crystal's structure and ground state.", "The magnetic order is undecided, since the lowest states are too close to rank with confidence.", "Spin–orbit coupling takes the ground state's density of states at the Fermi level from 0.31 to 0.66 per eV per atom. So large a change may come from a sharp peak, and is then unreliable."]}, "run_times": {"this_property": ["HSE06 single point with band energies, 2 runs (16 atoms, 32 k-points, bands at 8 k-points, spin-polarised): 21 to 32 min each on 32 vCPUs (Intel Xeon).", "PBEsol+U single point, 3 runs (16 atoms, 6 k-points, spin-polarised): 32 to 56 s each on 4 vCPUs (Intel Xeon), summing to 2.1 min.", "PBEsol+U search for the lowest filling of the orbitals (16 atoms, 6 k-points, spin-polarised, light settings): 4.0 min on 4 vCPUs (Intel Xeon).", "Together these used 28 vCPU-hours."]}}